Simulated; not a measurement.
{"material": "amorphous Ta₄₅Si₃₀Hf₂₅ oxide", "family": "optical oxide films and glasses", "design": {"base": "Ta", "second": "Hf", "second_percent": 25, "third": "Si", "third_percent": 30, "fourth": null, "fourth_percent": 0}, "nominal_atomic_percent": {"Hf": 7.75, "O": 68.99, "Si": 9.3, "Ta": 13.95}, "method": "One cell of this glass, which learned potentials quenched from the melt and DFT then relaxed. One cell's values scatter about the glass's. Springs kept the hot anions from pairing. So fast a quench leaves more disorder than a real glass has, and the composition may really crystallise or unmix. VASP then calculated the cells in r²SCAN+rVV10 at one k-point, without spin. A cell counts as relaxed if no force is over 0.15 eV/Å. A learned potential proposes how the ions follow a strain or a field, and directions in which it slides are pinned. That can leave one cell's modulus a fifth too high. The moduli are Voigt's averages, an upper bound. Neighbours are counted within 1.32 times the cation's usual distance to its three nearest anions, and their means are over the cations. The mean bond length averages each kind of bond's median. The formation energy is from the elements' crystals and molecules, whose runs had their own cutoff and k-meshes, with no correction. The electrons' responses are plain r²SCAN's. The spectrum is of independent electrons on a finer mesh, with the empty bands raised by HSE06's shift. Tauc's line is fitted where α is 30,000 to 200,000 per cm, and no gap is given where it ends well below the cells' lowest transitions. The index is at 633 nm, from ε∞ in a finite field, with that spectrum's dispersion.", "check_against_measurements": {"summary": "Against measurements on dense films and bulk glasses of oxides and oxynitrides, this method's mean error, and its root-mean-square error in a change, were: density 1% low and 5% (45 cases); Young's modulus 18% low and 21% (29 cases); index 1% high and 3% (34 cases); dielectric constant κ 3% low and 37% (76 cases); Tauc gap 13% low and 23% (31 cases, and 1 with no value). Over amorphous materials of all sorts, they were 1% high and 2% for 50 bond lengths, and 1% high and 13% for 53 coordination numbers. No formation energy or thermal conductivity was compared.", "properties": {"density": {"bar": "met", "least_change_taken_as_resolved": "12%"}, "Young's modulus": {"bar": "missed, with an error in a change of 21% (23% among films), against a bar of 11% and 64% for predicting no change", "least_change_taken_as_resolved": "26%"}, "refractive index": {"bar": "missed, with an error in a change of 4.1% among films, against a bar of 3.5% and 19% for predicting no change", "least_change_taken_as_resolved": "7%"}, "dielectric constant κ": {"bar": "missed, with an error in a change of 37% (45% among films), against a bar of 15% and 90% for predicting no change", "least_change_taken_as_resolved": "57%"}, "Tauc gap": {"bar": "missed, with an error in a change of 23%, against a bar of 9% and 39% for predicting no change", "least_change_taken_as_resolved": "26%"}, "mean bond length": {"bar": "missed, with an error in a change of 2.7% among films, against a bar of 2% and 22% for predicting no change", "least_change_taken_as_resolved": "4%"}, "mean coordination number": {"bar": "missed, with an error in a change of 13% (15% among films), against a bar of 10% and 69% for predicting no change", "least_change_taken_as_resolved": "17%"}}}, "atoms_in_the_cell": {"Hf": 7, "O": 69, "Si": 10, "Ta": 14}, "density_g_per_cm3": 5.867, "youngs_modulus_gpa": 68.611, "mean_coordination": 5.0, "mean_bond_length_angstrom": 1.893, "formation_energy_ev_per_atom": -3.118, "static_dielectric_constant": 10.36, "refractive_index": 1.84, "tauc_gap_ev": 5.371, "bulk_modulus_gpa": 46.838, "shear_modulus_gpa": 27.316, "electronic_dielectric_constant": 3.288, "hse06_gap_between_levels_at_gamma_ev": 5.186, "failures": [], "structure_from_the_learned_potential": {"cubic_cell_side_angstrom": 11.399, "positions_angstrom": {"Hf": [[0.694, 5.641, 9.378], [6.445, 10.075, 3.906], [10.44, 3.98, 7.007], [0.775, 9.131, 11.08], [4.29, 0.948, 7.758], [5.63, 8.692, 6.767], [11.026, 7.889, 6.551]], "O": [[4.378, 7.679, 2.021], [10.768, 9.34, 1.868], [10.948, 4.354, 5.121], [10.403, 10.569, 5.735], [4.601, 10.358, 7.518], [5.167, 8.977, 4.875], [3.569, 11.268, 0.626], [7.209, 7.504, 5.883], [1.21, 8.864, 7.132], [8.628, 10.842, 8.438], [9.382, 8.709, 7.247], [4.206, 2.311, 0.634], [2.312, 11.374, 7.631], [6.021, 5.154, 6.413], [2.307, 9.461, 9.775], [10.591, 4.229, 9.094], [2.9, 2.47, 8.037], [7.7, 9.165, 10.746], [8.531, 4.941, 10.812], [3.154, 0.836, 3.204], [8.973, 3.1, 3.986], [3.866, 1.293, 5.808], [8.215, 1.306, 6.097], [6.137, 0.517, 0.367], [6.363, 5.345, 3.899], [10.653, 1.983, 7.174], [8.187, 0.054, 3.894], [6.806, 4.933, 8.879], [0.759, 1.336, 9.21], [0.262, 6.813, 1.957], [3.894, 5.702, 3.934], [1.041, 9.989, 4.096], [3.603, 4.328, 6.269], [4.966, 8.971, 10.957], [0.69, 4.68, 11.212], [8.075, 9.249, 2.914], [3.861, 8.001, 7.495], [11.011, 7.766, 4.578], [2.455, 5.104, 8.635], [7.147, 10.14, 6.05], [4.471, 0.822, 9.734], [11.215, 6.127, 7.466], [2.289, 7.588, 3.602], [8.633, 0.193, 1.094], [5.755, 0.662, 4.171], [10.413, 9.041, 9.947], [0.118, 11.014, 11.119], [4.402, 2.924, 3.778], [8.468, 2.914, 8.443], [10.739, 4.33, 2.449], [6.519, 8.589, 8.675], [7.184, 2.025, 2.329], [2.088, 9.058, 1.307], [8.64, 6.969, 9.199], [1.42, 1.648, 0.428], [5.763, 2.36, 7.835], [1.915, 3.467, 2.334], [0.838, 7.276, 10.329], [7.828, 2.361, 11.156], [6.484, 3.047, 5.338], [5.244, 10.113, 2.317], [6.479, 6.816, 10.681], [2.661, 5.801, 1.647], [9.068, 5.757, 4.041], [8.53, 4.66, 6.496], [10.666, 0.253, 3.371], [1.136, 3.567, 6.984], [10.436, 2.126, 10.943], [0.95, 0.89, 5.512]], "Si": [[2.645, 3.999, 7.499], [6.331, 8.403, 10.296], [3.368, 6.694, 2.781], [0.129, 11.189, 4.676], [7.43, 1.307, 0.899], [0.314, 1.133, 10.741], [7.604, 5.942, 9.897], [4.272, 1.355, 4.292], [9.977, 4.399, 3.857], [4.641, 0.869, 11.293]], "Ta": [[6.938, 3.688, 7.447], [4.033, 9.373, 1.157], [4.892, 4.43, 4.847], [9.167, 3.273, 10.151], [7.569, 1.885, 4.222], [7.572, 5.869, 5.212], [0.899, 5.053, 1.574], [1.095, 1.56, 7.343], [2.774, 9.472, 7.985], [8.71, 10.982, 6.592], [0.641, 8.346, 3.119], [9.358, 10.533, 2.443], [2.708, 1.949, 1.709], [8.819, 8.935, 9.157]]}}, "structure_relaxed_by_dft": {"cubic_cell_side_angstrom": 11.351, "positions_angstrom": {"Hf": [[0.665, 5.65, 9.312], [6.448, 9.981, 3.909], [10.371, 3.935, 6.96], [0.722, 9.107, 11.116], [4.278, 0.941, 7.753], [5.599, 8.646, 6.762], [10.945, 7.88, 6.532]], "O": [[4.403, 7.64, 2.025], [10.762, 9.28, 1.82], [10.898, 4.275, 5.066], [10.38, 10.555, 5.71], [4.59, 10.307, 7.509], [5.125, 8.921, 4.865], [3.54, 11.228, 0.683], [7.206, 7.5, 5.848], [1.188, 8.801, 7.169], [8.548, 10.866, 8.427], [9.324, 8.758, 7.234], [4.235, 2.314, 0.682], [2.299, 11.31, 7.628], [5.987, 5.129, 6.342], [2.283, 9.42, 9.808], [10.549, 4.214, 9.035], [2.889, 2.471, 8.003], [7.65, 9.142, 10.751], [8.506, 4.92, 10.781], [3.099, 0.763, 3.231], [8.894, 3.078, 3.921], [3.856, 1.291, 5.807], [8.135, 1.343, 6.061], [6.106, 0.461, 0.306], [6.312, 5.322, 3.848], [10.599, 1.925, 7.132], [8.188, 0.049, 3.87], [6.838, 4.942, 8.781], [0.769, 1.357, 9.215], [0.249, 6.771, 1.951], [3.839, 5.58, 3.822], [1.069, 9.943, 4.085], [3.57, 4.29, 6.213], [4.916, 8.937, 10.893], [0.691, 4.643, 11.11], [8.1, 9.174, 2.938], [3.858, 7.946, 7.526], [10.955, 7.755, 4.568], [2.442, 5.122, 8.585], [7.119, 10.119, 6.034], [4.362, 0.827, 9.721], [11.123, 6.101, 7.399], [2.293, 7.502, 3.596], [8.604, 0.173, 1.065], [5.729, 0.607, 4.163], [10.36, 9.128, 9.937], [0.159, 11.019, 11.176], [4.369, 2.841, 3.694], [8.474, 2.916, 8.359], [10.675, 4.277, 2.381], [6.521, 8.568, 8.65], [7.114, 1.971, 2.276], [2.081, 9.001, 1.374], [8.653, 6.98, 9.192], [1.47, 1.724, 0.47], [5.755, 2.329, 7.819], [1.934, 3.52, 2.39], [0.729, 7.276, 10.294], [7.773, 2.326, 11.052], [6.41, 3.02, 5.294], [5.287, 10.048, 2.292], [6.45, 6.777, 10.625], [2.642, 5.822, 1.526], [9.034, 5.728, 3.977], [8.488, 4.62, 6.396], [10.661, 0.254, 3.326], [1.103, 3.557, 6.972], [10.406, 2.156, 10.958], [0.993, 0.907, 5.481]], "Si": [[2.62, 4.0, 7.462], [6.296, 8.367, 10.27], [3.357, 6.639, 2.713], [0.162, 11.157, 4.65], [7.389, 1.266, 0.843], [0.351, 1.181, 10.76], [7.603, 5.93, 9.846], [4.239, 1.294, 4.284], [9.928, 4.357, 3.8], [4.596, 0.87, 11.273]], "Ta": [[6.926, 3.655, 7.371], [4.02, 9.333, 1.169], [4.859, 4.371, 4.786], [9.142, 3.263, 10.102], [7.505, 1.854, 4.17], [7.538, 5.861, 5.147], [0.892, 5.021, 1.524], [1.099, 1.546, 7.337], [2.755, 9.417, 8.019], [8.685, 10.976, 6.58], [0.668, 8.302, 3.106], [9.346, 10.478, 2.418], [2.743, 1.989, 1.787], [8.764, 8.964, 9.148]]}}, "run_times": ["melt and quench on the learned potential PET-MAD-S 1.6 (with VASP's single points, to correct its pressure), 6 runs (100 to 103 atoms): 5,481 to 6,500 s each on 4 vCPUs (AMD EPYC).", "r²SCAN+rVV10 relaxation in VASP, 6 runs (100 to 103 atoms): 415 to 795 s each on 16 vCPUs (AMD EPYC, Intel Xeon).", "r²SCAN response to a field in VASP, 4 runs (100 atoms): 2,404 to 4,610 s each on 16 vCPUs (AMD EPYC).", "r²SCAN+rVV10 force constants in VASP, 4 runs (100 atoms): 477 to 1,068 s each on 16 vCPUs (AMD EPYC, Intel Xeon).", "r²SCAN+rVV10 elastic constants in VASP, 6 runs (100 to 103 atoms): 898 to 2,275 s each on 16 vCPUs (AMD EPYC, Intel Xeon).", "HSE06 levels in VASP, 4 runs (100 atoms): 171 to 336 s each on 16 vCPUs (AMD EPYC, Intel Xeon).", "r²SCAN optical spectrum in VASP, 4 runs (100 atoms): 476 to 1,187 s each on 16 vCPUs (AMD EPYC, Intel Xeon).", "r²SCAN response to a field in VASP (again, by damped steps, as the Born charges had missed their sum rule) (100 atoms): 1,612 s on 16 vCPUs (Intel Xeon)."]}